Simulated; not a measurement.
{"formula": "HfZnPN", "space_group": "R-3m", "property": "band gap under pressure", "method": {"name": "r²SCAN, from cells of slightly less and more volume with the shape and atoms relaxed, at 0 K", "program": "dft", "known_error": "In our tests of r²SCAN on nine mostly stiff crystals without moments, the gap's dE/d ln V was on average 1.0 eV from the measured one and its dE/dP 7 meV per GPa, though a soft crystal's error per GPa can be many times that."}, "notes": ["The slopes leave out spin–orbit coupling, which can change them."], "caution": "The crystal's structure or ground state is in some doubt; see the notes after the results.", "structure": {"cell": {"a": 3.719, "c": 29.768}, "sites": [["Hf", "6c", 0, 0, 0.1245], ["Zn", "6c", 0, 0, 0.3048], ["P", "6c", 0, 0, 0.3911], ["N", "6c", 0, 0, 0.1953]], "relaxed_in": "r²SCAN", "starting_structure": "a calculated one from the Alexandria database"}, "values": {"gap_slope_with_pressure_meV_per_GPa": 14.0, "gap_slope_with_log_volume_eV": -1.86, "least_direct_gap_slope_with_log_volume_eV": -1.67, "hydrostatic_bulk_modulus_GPa": 133}, "ground_state": {"method": "r²SCAN", "program": "dft", "energy_above_hull_meV_per_atom": 40, "band_gap_eV": 0.4, "band_gap_with_spin_orbit_eV": 0.35, "magnetic_order": "none"}, "notes_on_the_results": {"notes": ["With 1% less and more volume (steps of 0.01 in ln V), and the shape and atoms relaxed, the pressure changes by +1.36 and −1.30 GPa, which is a bulk modulus of 133 GPa. Each 1% of volume changes a by 0.30% and c by 0.39%.", "The r²SCAN gap changes by +19 meV when squeezed and by −18 meV when stretched, so dE/d ln V is −1.86 eV and dE/dP is 14.0 meV per GPa.", "The least direct gap changes by +17 meV when squeezed and by −17 meV when stretched, so its dE/d ln V is −1.67 eV and its dE/dP is 12.5 meV per GPa.", "The remaining notes are on the crystal's structure and ground state.", "In r²SCAN, a gap as narrow as this crystal's is often half the real one, or less."]}, "run_times": {"this_property": ["r²SCAN relaxation in a fixed cell, 5 runs (8 atoms, 432 k-points): from 6 s (1 step) to 14 s (4 steps) on 16 vCPUs (AMD EPYC), summing to 49 s.", "r²SCAN single point with band energies, 3 runs (8 atoms, 242 k-points, bands at 42 k-points): 10 to 13 s each on 4 vCPUs (AMD EPYC), summing to 34 s.", "Together these used 15 vCPU-minutes."]}}